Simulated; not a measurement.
{"formula": "MgPd3P2", "space_group": "C2/m", "property": "electric field gradients and quadrupole couplings", "method": {"name": "r²SCAN", "program": "dft", "known_error": "In our tests on 74 crystals, 83 quadrupole couplings of various elements lay typically 10% from the measured ones, and within 25% four times in five, though small ones can be far off."}, "notes": ["The gradients are for atoms at rest. Vzz is the tensor's principal value of largest size. A coupling is the size of eQVzz/h, for the isotope's tabulated quadrupole moment Q (Stone, IAEA, INDC(NDS)-0833, 2021). A site's number counts its element's sites in the structure's order."], "caution": "Some of these results are doubtful; see the notes after them.", "structure": {"cell": {"a": 16.537, "b": 3.702, "c": 9.793, "beta": 109.18}, "sites": [["Mg", "2a", 0, 0, 0], ["Mg", "4i", 0.1487, 0, 0.6882], ["Pd", "2d", 0, 0.5, 0.5], ["Pd", "4i", 0.0454, 0, 0.3117], ["Pd", "4i", 0.2327, 0, 0.3823], ["Pd", "4i", 0.3183, 0, 0.0499], ["Pd", "4i", 0.3798, 0, 0.8203], ["P", "4i", 0.1996, 0, 0.131], ["P", "4i", 0.367, 0, 0.5512], ["P", "4i", 0.4522, 0, 0.2283]], "relaxed_in": "r²SCAN", "starting_structure": "a calculated one from the Alexandria database"}, "values": {"sites": {"Mg1": {"Vzz_1e21_V_per_m2": 1.54, "asymmetry": 0.97, "Vzz_axis": "at 74° to its shortest bond (to Pd)", "isotope": "25Mg", "quadrupole_coupling_size_MHz": 7.43, "highest_NQR_line_MHz": 1.98}, "Mg2": {"Vzz_1e21_V_per_m2": 0.65, "asymmetry": 0.59, "Vzz_axis": "at 87° to its shortest bond (to P)", "isotope": "25Mg", "quadrupole_coupling_size_MHz": 3.13, "highest_NQR_line_MHz": 0.887}, "Pd1": {"Vzz_1e21_V_per_m2": null}, "Pd2": {"Vzz_1e21_V_per_m2": null}, "Pd3": {"Vzz_1e21_V_per_m2": null}, "Pd4": {"Vzz_1e21_V_per_m2": null}, "Pd5": {"Vzz_1e21_V_per_m2": null}, "P1": {"Vzz_1e21_V_per_m2": -3.18, "asymmetry": 0.28}, "P2": {"Vzz_1e21_V_per_m2": 1.96, "asymmetry": 0.3}, "P3": {"Vzz_1e21_V_per_m2": 3.26, "asymmetry": 0.45}}}, "ground_state": {"method": "r²SCAN", "program": "dft", "energy_above_hull_meV_per_atom": 79, "magnetic_order": "none"}, "notes_on_the_results": {"notes": ["In 10²¹ V/m², Vzz comes out as +1.49 (asymmetry 0.33) at Pd1, −3.18 (asymmetry 0.72) at Pd2, −3.31 (asymmetry 0.79) at Pd3, −6.08 (asymmetry 0.05) at Pd4 and +1.69 (asymmetry 0.99) at Pd5. That isn't given as a value, since it's what is left of large parts that cancel, on which our codes have disagreed.", "At P1, P2 and P3, a coarser mesh of k-points may change the gradient by up to a quarter, or by 0.04 × 10²¹ V/m² where it is small.", "Where the asymmetry is near 1, Vzz's sign and axis say little."]}, "run_times": {"this_property": ["r²SCAN single point with electric field gradients, 2 runs (18 atoms): 29 s (375 k-points) and 71 s (756 k-points) on 16 vCPUs (Intel Xeon)."]}}